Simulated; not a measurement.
{"formula": "EuRu4Sb12", "space_group": "Im-3", "property": "a calculation that gave no result", "of": "relaxed structure and ground state", "method": {"name": "vdW-DF2", "program": "VASP 6.6.1", "in_general": "The crystal is relaxed with density functional theory in VASP, a plane-wave PAW code, using vdW-DF2, a nonlocal van der Waals functional, with spin. DFT starts from a learned potential's guess (PET-MAD or PET-OMat) where that lies near the starting structure, and from the starting structure too where the guess goes far. A few collinear magnetic orders are tried wherever a moment survives, and the relaxation keeps the starting symmetry unless such an order lowers it. All this is at 0 K, for perfectly ordered crystals, without zero-point energy, spin–orbit coupling or a Hubbard U. VASP gives the energies, forces and stresses, and our own optimiser moves the atoms and the cell, with the stress corrected for the finite cutoff."}, "notes": ["Its times may leave out other runs that it had begun."], "structure": {"relaxed_in": null, "starting_structure": "a calculated one from the Materials Project", "before_relaxation": {"space_group": "Im-3", "cell": {"a": 9.341}, "sites": [["Eu", "2a", 0, 0, 0], ["Ru", "8c", 0.25, 0.25, 0.25], ["Sb", "24g", 0, 0.1584, 0.3419]]}}, "notes_on_the_results": {"notes": ["The electrons did not reach self-consistency."]}, "run_times": {"this_calculation": ["VASP, vdW-DF2 single point, 7 runs (spin-polarised): from 3.3 min (17 atoms, 3×3×3 k-mesh, light settings) to 75 min (34 atoms, 54 k-points) on 32 vCPUs, summing to 3.6 h.", "The learned potential PET-OMat, finite-difference Hessian to precondition DFT's relaxation (17 atoms): 11 s on 4 vCPUs (AMD EPYC).", "VASP, vdW-DF2 relaxation (17 atoms, 4×4×4 k-mesh, spin-polarised, 3 steps): 14 min on 32 vCPUs (Intel Xeon).", "VASP, vdW-DF2 single point with band energies, with its SCF unconverged, 2 runs (17 atoms, 108 k-points, spin-polarised): 39 to 62 min each on 32 vCPUs.", "VASP, check of an input that wasn't run, unfinished: 2 s on 32 vCPUs (AMD EPYC).", "Together these used 177 vCPU-hours."]}}